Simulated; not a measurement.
{"formula": "Ca2MgPd2Ga5", "space_group": "P4/mbm", "property": "plasma frequency and Fermi velocity", "method": {"name": "r²SCAN", "program": "The DFT code and BoltzTraP2 26.3.1", "known_error": "In our tests on 28 metals, its plasma frequencies missed the measured ones by 13% in the median and were mostly too high, most of all in the magnets Fe and FeSn, at 1.7 and 2.6 times the measured."}, "notes": ["BoltzTraP2 interpolated the bands from 972 irreducible k-points. The sums over the Fermi surface are at 300 K, without spin–orbit coupling. The plasma frequency is Drude's, unscreened. All electrons are taken to have one mean free path λ, which isn't calculated. Correlations that make electrons heavier are left out."], "structure": {"cell": {"a": 9.565, "c": 4.131}, "sites": [["Ca", "4g", 0.1823, 0.6823, 0], ["Mg", "2a", 0, 0, 0], ["Pd", "4g", 0.3863, 0.8863, 0], ["Ga", "2c", 0, 0.5, 0.5], ["Ga", "8j", 0.0586, 0.2078, 0.5]], "relaxed_in": "r²SCAN", "starting_structure": "a calculated one from the Alexandria database"}, "values": {"plasma_frequency_eV": 4.3, "rms_fermi_velocity_1e5_m_per_s": 6.06, "resistivity_times_mean_free_path_1e-16_ohm_m2": 17.9, "lowest_plasma_frequency_eV": 3.9, "highest_plasma_frequency_eV": 5.0, "resistivity_times_mean_free_path_along_best_axis_1e-16_ohm_m2": 13.0, "resistivity_times_mean_free_path_along_worst_axis_1e-16_ohm_m2": 22.2}, "ground_state": {"method": "r²SCAN", "program": "dft", "energy_above_hull_meV_per_atom": 107, "magnetic_order": "none"}, "notes_on_the_results": {"notes": ["The plasma frequency is 3.90 eV in the ab plane and 5.00 along c, with a root mean square of 4.30. On their own k-mesh, these sums have 0.36 states per eV and atom at the Fermi level.", "The resistivity times λ is 22.2 × 10⁻¹⁶ Ω m² in the ab plane and 13.0 along c, with a harmonic mean of 17.9."]}, "run_times": {"this_property": ["r²SCAN single point with band energies, 9 runs (20 atoms, 112 k-points): from 12 s (bands at 33 k-points) to 2.0 min (bands at 972 k-points) on 16 vCPUs (Intel Xeon), summing to 8.1 min.", "BoltzTraP2, band interpolation and Boltzmann transport, 5 runs (20 atoms): from 4 s (11 bands, 33 irreducible k-points) to 15 s (12 bands, 972 irreducible k-points) on 4 vCPUs (AMD EPYC), summing to 42 s.", "Together these used 2.2 vCPU-hours."]}}